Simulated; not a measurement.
{"formula": "Ag2SnSbSe4", "space_group": "I4/mmm", "property": "orbital make-up of the electronic states", "method": {"name": "r²SCAN+rVV10, with Löwdin's projections of the states", "program": "our DFT code", "known_error": "In our tests on 61 crystals, our DFT code and VASP agreed within 0.05 eV on a centre and 1 point on a share nine times in ten, but another choice of orbitals often changes a share by 10 to 60% of itself, and typically moves a centre by 0.1 eV, or by 0.3 for an early metal's d and 0.7 for a metal's p."}, "notes": ["Our DFT code projects the states on free atoms' orbitals, made orthogonal by Löwdin's method, and our own script averages over energy, so counts and shares are approximate.", "A shell's centre is the mean energy of the middle 80% of its filled states, over all its element's atoms, and its marks are the means around their 10% and 90% points. Its count includes its share of the bonds, so a formally empty shell has one too.", "Energies are from the Fermi level, and states are counted down to −12 eV, or −17 for Sn 5s, Sn 5p, Sb 5s, Sb 5p and Se 4p. A shell may have gaps between its marks, so its centre is a mean and needn't be a level. Weight in a distant band can pull a mark far out, and the centre too.", "Densities of states are of both spins, and are converged to about 5%, except beside narrow peaks and in dips. Those at the Fermi level are averaged over about 0.1 eV, so beside a steep edge they take in its tail.", "The rest of the states lies in shells that aren't named, such as most elements' outer s, or in no orbital, as between the atoms. Most metals' empty p shells aren't projected on, so their neighbours' counts and shares take in part of that weight.", "These states are calculated without spin–orbit coupling, which would split Sb 5p, Se 4p and Sn 5p."], "values": {"filled_shells": {"Ag 4d": {"electrons_per_atom": 9.8, "centre_eV": -3.72, "lower_mark_eV": -4.7, "upper_mark_eV": -2.3}, "Sn 5s": {"electrons_per_atom": 1.7, "centre_eV": -6.32, "lower_mark_eV": -10.7, "upper_mark_eV": -1.0}, "Sn 5p": {"electrons_per_atom": 1.9, "centre_eV": null, "lower_mark_eV": null, "upper_mark_eV": -1.1}, "Sb 5s": {"electrons_per_atom": 1.9, "centre_eV": -9.0, "lower_mark_eV": -13.3, "upper_mark_eV": -2.4}, "Sb 5p": {"electrons_per_atom": 2.6, "centre_eV": null, "lower_mark_eV": null, "upper_mark_eV": -0.8}, "Se 4p": {"electrons_per_atom": 4.6, "centre_eV": -3.22, "lower_mark_eV": -6.1, "upper_mark_eV": -0.8}}, "states_at_the_fermi_level_per_eV_per_atom": 0.4, "mean_states_per_eV_per_atom_in_ranges_from_the_fermi_level": {"−1.5 to 0 eV": 0.54, "−0.3 to 0 eV": 0.46, "0 to 0.3 eV": 0.36, "0 to 1.5 eV": 0.22}, "shares_at_the_fermi_level_percent": {"Se 4p": 57, "Ag 4d": 16, "Sb 5p": 9, "Sn 5p": 6, "Sn 5s": 5, "Sb 5s": 1, "the rest": 5}, "states_at_the_fermi_level_per_eV_per_atom_of_its_element": {"Ag 4d": 0.25, "Sn 5s": 0.17, "Sn 5p": 0.19, "Sb 5s": 0.045, "Sb 5p": 0.3, "Se 4p": 0.46}}, "structure": {"cell": {"a": 5.713, "c": 11.324}, "sites": [["Ag", "4d", 0, 0.5, 0.25], ["Sn", "2a", 0, 0, 0], ["Sb", "2b", 0, 0, 0.5], ["Se", "4c", 0, 0.5, 0], ["Se", "4e", 0, 0, 0.2525]], "relaxed_in": "r²SCAN+rVV10", "starting_structure": "a calculated one from the Alexandria database"}, "ground_state": {"method": "r²SCAN+rVV10", "program": "our DFT code", "energy_above_hull_meV_per_atom": 67, "magnetic_order": "none"}, "notes_on_the_results": {"notes": ["Part of Sn 5p lies far down, among the s bands, which pull its lower mark down to −13.8 eV, and can pull its centre too, which comes out at −5.24 eV, so neither is given as a value.", "Part of Sb 5p lies far down, among the s bands, which pull its lower mark down to −11.6 eV, and can pull its centre too, which comes out at −4.49 eV, so neither is given as a value.", "Within 1.5 eV of the Fermi level the density of states, per eV and atom and averaged over about 0.1 eV, is highest (0.62) at −1.15 eV. Within 1.5 eV of the Fermi level it is lowest (0.14) at +0.45 eV.", "The remaining notes are on the crystal's structure and ground state.", "The crystal's relaxation began in space group Pmn2_1 with 16 atoms in the primitive cell, and ended within 0.03 Å of the higher symmetry of space group I4/mmm."]}, "run_times": {"this_property": ["Our DFT code, r²SCAN+rVV10 single point with density of states (8 atoms, 7×7×7 k-mesh, 13×13×13 k-mesh for the density of states): 23 s on 16 vCPUs (AMD EPYC)."]}}